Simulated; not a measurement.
{"formula": "MgZn4Ga", "space_group": "F-43m", "property": "Bader charges", "method": {"name": "r²SCAN, with Bader's analysis of the density", "program": "our DFT code", "known_error": "In our tests on over 100 crystals, our DFT code's and VASP's mean charges of an element differed by 0.01 e in the median, and by about 0.3 e at most, in perchlorates, where our DFT code's match a calculation with all the electrons."}, "notes": ["A Bader charge is not an oxidation state: in a salt it's usually smaller, and in an alloy it also counts how the atoms share the space.", "Our own script averages the atoms' charges, and gives any maximum of the density on a bond between two like atoms of a non-metal or metalloid to those atoms.", "Electrons between the atoms, as in an electride, count as an atom's unless the density has a maximum there."], "structure": {"cell": {"a": 7.282}, "sites": [["Mg", "4a", 0, 0, 0], ["Zn", "16e", 0.6254, 0.6254, 0.6254], ["Ga", "4c", 0.25, 0.25, 0.25]], "relaxed_in": "r²SCAN", "starting_structure": "a calculated one from the Alexandria database"}, "values": {"mean_charges_e": {"Mg": 1.56, "Zn": -0.33, "Ga": -0.24}, "mean_basin_volumes_Å3": {"Mg": 6.6, "Zn": 17.3, "Ga": 20.8}}, "ground_state": {"method": "r²SCAN", "program": "our DFT code", "energy_above_hull_meV_per_atom": 87, "magnetic_order": "none"}, "run_times": {"this_property": ["Our DFT code, r²SCAN single point with Bader charges (6 atoms, 1,024 k-points): 11 s on 4 vCPUs (AMD EPYC)."]}}